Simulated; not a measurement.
{"formula": "GdYF6", "space_group": "P-6", "property": "electric field gradients and quadrupole couplings", "method": {"name": "r²SCAN", "program": "dft", "known_error": "In our tests on 74 crystals, none a known magnet or with a U, 83 quadrupole couplings lay typically 10% from the measured ones, but small ones can be far off, and in four salts with nearly degenerate d orbitals Fe's Mössbauer splittings were mostly 1.6 to 3 times too large."}, "notes": ["The gradients are for atoms at rest. Vzz is the tensor's principal value of largest size. A coupling is the size of eQVzz/h, for the isotope's tabulated quadrupole moment Q (Stone, IAEA, INDC(NDS)-0833, 2021). A site's number counts its element's sites in the structure's order.", "Spin–orbit coupling is left out, which can move the gradients at and beside Gd. In our tests it moved some heavy elements' by next to nothing, and Bi's in Bi₂Se₃ by over half.", "The gradient at Gd is less sure than the known error says: in our tests on three metals, Gd's was 0.4 to 1.6 times the measured one.", "The gradients are those of the magnetic state, whose order, uneven filling of the orbitals or slight distortion can give a site a gradient or an asymmetry that the structure's symmetry forbids. Where it makes a site's atoms differ, the largest is given. An NQR line leaves out the hyperfine field of that order, which would split it.", "The remaining notes are on the crystal's structure and ground state.", "The gap of a halide in r²SCAN is typically 25 to 35% too narrow, by our tests.", "r²SCAN can choose the wrong magnetic order, or give one to a crystal that really has none."], "caution": "The crystal's structure or ground state is in some doubt; see the notes after the results.", "structure": {"cell": {"a": 5.922, "c": 3.618}, "sites": [["Gd", "1a", 0, 0, 0], ["Y", "1d", "1/3", "2/3", 0.5], ["F", "3j", 0.0738, 0.4232, 0], ["F", "3k", 0.2621, 0.2523, 0.5]], "relaxed_in": "r²SCAN", "starting_structure": "a calculated one from the Open Quantum Materials Database"}, "values": {"sites": {"Gd": {"Vzz_1e21_V_per_m2": -4.84, "asymmetry": 0.0, "Vzz_axis": "along c", "isotope": "155Gd", "quadrupole_coupling_size_MHz": 149, "highest_NQR_line_MHz": 74.3}, "Y": {"Vzz_1e21_V_per_m2": -2.16, "asymmetry": 0.0}, "F1": {"Vzz_1e21_V_per_m2": -3.46, "asymmetry": 0.18}, "F2": {"Vzz_1e21_V_per_m2": -3.14, "asymmetry": 0.56}}}, "ground_state": {"method": "r²SCAN", "program": "dft", "energy_above_hull_meV_per_atom": 21, "magnetic_order": "ferromagnetic", "kind_of_order_is_decided_in_this_method": false}, "notes_on_the_results": {"notes": ["The remaining notes are on the crystal's structure and ground state.", "The magnetic order is undecided, since the lowest states are too close to rank with confidence.", "The gap depends on the order: in r²SCAN and on the same k-points, another state, with opposed spins and no net moment, has a gap that is 0.18 eV wider."]}, "run_times": {"this_property": ["r²SCAN single point with electric field gradients (8 atoms, 490 k-points, spin-polarised): 79 s on 4 vCPUs (Intel Xeon)."]}}